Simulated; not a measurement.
{"formula": "Rb4IrO4", "space_group": "C2/m", "property": "electric field gradients and quadrupole couplings", "method": {"name": "r²SCAN", "program": "our DFT code", "known_error": "These runs use our DFT code's usual PAW data, as the ground state did."}, "notes": ["The gradients are for atoms at rest. Vzz is the tensor's principal value of largest size. A coupling is the size of eQVzz/h, for the isotope's tabulated quadrupole moment Q (Stone, IAEA, INDC(NDS)-0833, 2021). A site's number counts its element's sites in the structure's order.", "Spin–orbit coupling is left out, which can move the gradients at and beside Ir. In our tests it moved some heavy elements' by next to nothing, and Bi's in Bi₂Se₃ by over half.", "The gradients are those of the magnetic state, whose order, uneven filling of the orbitals or slight distortion can give a site a gradient or an asymmetry that the structure's symmetry forbids. Where it makes a site's atoms differ, the largest is given. An NQR line leaves out the hyperfine field of that order, which would split it.", "The gradient at Ir depends on how its open d shell is filled, which spin–orbit coupling, left out here, can change. In our tests on four salts of Fe with nearly degenerate d orbitals, the splittings were mostly 1.6 to 3 times too large.", "The remaining notes are on the crystal's structure and ground state.", "The magnetic orders were compared without spin–orbit coupling, which is strong on Ir, and can change which is lowest.", "r²SCAN can choose the wrong magnetic order, or give one to a crystal that really has none."], "caution": "Some of these results are doubtful; see the notes after them.", "values": {"sites": {"Rb1": {"Vzz_1e21_V_per_m2": -7.62, "asymmetry": 0.93, "isotope": "87Rb", "quadrupole_coupling_size_MHz": 24.6, "highest_NQR_line_MHz": 14.0}, "Rb2": {"Vzz_1e21_V_per_m2": 9.02, "asymmetry": 0.39, "isotope": "87Rb", "quadrupole_coupling_size_MHz": 29.1, "highest_NQR_line_MHz": 14.9}, "Ir": {"Vzz_1e21_V_per_m2": 54.1, "asymmetry": 0.01, "Vzz_axis": "at 90° to its shortest bond (to O)", "isotope": "191Ir", "quadrupole_coupling_size_MHz": 1068, "highest_NQR_line_MHz": 534}, "O": {"Vzz_1e21_V_per_m2": -7.33, "asymmetry": 0.07, "isotope": "17O", "quadrupole_coupling_size_MHz": 4.54, "highest_NQR_line_MHz": 1.36}}}, "structure": {"cell": {"a": 9.687, "b": 6.519, "c": 6.38, "beta": 106.66}, "sites": [["Rb", "4i", 0.1904, 0, 0.5906], ["Rb", "4i", 0.3792, 0, 0.1456], ["Ir", "2a", 0, 0, 0], ["O", "8j", 0.1072, 0.2074, 0.1919]], "relaxed_in": "r²SCAN", "starting_structure": "a calculated one, made by putting other elements into a structure from the Materials Project or the Crystallography Open Database and relaxing it with the learned potential PET-OMat"}, "ground_state": {"method": "r²SCAN", "program": "our DFT code", "energy_above_hull_meV_per_atom": 0, "magnetic_order": "antiferromagnetic"}, "notes_on_the_results": {"notes": ["By Löwdin's projections in our DFT code, Ir's d orbitals hold 7.01 electrons, and dxy + dx²−y² − (dxz + dyz)/2 − dz² is −0.76, with z along the axis of Vzz. These counts move charge from anions to cations, so they compare only between sites with like neighbours, and to about 0.03 electron. A positive imbalance makes Vzz more positive, but uneven p orbitals, which aren't counted, often outweigh it.", "The gradient at Ir is less sure than the known error says.", "Where the asymmetry is near 1, Vzz's sign and axis say little.", "The remaining notes are on the crystal's structure and ground state.", "An estimate puts this formula's other structure higher. It rests on a stored DFT result in ABINIT's r²SCAN, shifted by a fit to the scale of our DFT code's r²SCAN. Only the shift depends on a structure that a learned potential relaxed.", "Without a U, the gap in r²SCAN of a compound with moments on an open d shell can be several times too narrow."]}, "run_times": {"this_property": ["Our DFT code, r²SCAN single point with electric field gradients (18 atoms, 120 k-points, spin-polarised): 25 s on 16 vCPUs (Intel Xeon).", "Our DFT code, r²SCAN single point (18 atoms, 120 k-points, spin-polarised): 33 s on 16 vCPUs (AMD EPYC).", "Together these used 15 vCPU-minutes."]}}